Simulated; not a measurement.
{"formula": "HfTiO4", "space_group": "P-1", "property": "infrared spectrum", "method": {"name": "r²SCAN, from the harmonic vibrations at Γ and the Born charges", "program": "dft", "known_error": "In our tests of r²SCAN on 200 measured infrared and Raman lines of 41 crystals, half of the frequencies were within 1.6% and nine in ten within 7%, soft ones worst, but no intensity was compared with a measurement."}, "notes": ["By symmetry, the optical modes are 18Ag, seen in Raman spectra alone; and 15Au, seen in infrared spectra alone.", "The lines are at their harmonic, transverse frequencies. Stability away from Γ wasn't calculated. Intensities are areas, averaged over directions and for a mole of the formula as it's written. A relative one has the largest as 100, and is null where symmetry forbids the line. Only the main shares of the kinetic energy are given. A line with no motion named may still stretch bonds.", "The values leave out spin–orbit coupling.", "The remaining notes are on the crystal's structure and ground state.", "In a wide-gap oxide of Ti, V, Nb, Ta, Mo or W, the gap in r²SCAN is typically 0 to 15% below the measured edge of absorption, by our tests."], "caution": "Some of these results are doubtful; see the notes after them.", "values": {"infrared_active_lines": 15, "strongest_line_cm-1": 481, "its_intensity_km_per_mol": 1409, "total_intensity_km_per_mol": 8433, "highest_polar_longitudinal_frequency_cm-1": 831, "lines": [{"frequency_cm-1": 109, "symmetry": "Ag", "relative_intensity": null, "raman_active": true, "kinetic_energy": "Hf 69%, O 27%"}, {"frequency_cm-1": 121, "symmetry": "Ag", "relative_intensity": null, "raman_active": true, "kinetic_energy": "Hf 71%, O 15%"}, {"frequency_cm-1": 136, "symmetry": "Ag", "relative_intensity": null, "raman_active": true, "kinetic_energy": "Hf 90%"}, {"frequency_cm-1": 144, "symmetry": "Au", "relative_intensity": 14, "raman_active": false, "kinetic_energy": "O 79%, Hf 16%"}, {"frequency_cm-1": 164, "symmetry": "Au", "relative_intensity": 7, "raman_active": false, "kinetic_energy": "Ti 36%, O 34%, Hf 30%"}, {"frequency_cm-1": 186, "symmetry": "Ag", "relative_intensity": null, "raman_active": true, "kinetic_energy": "O 52%, Hf 34%"}, {"frequency_cm-1": 207, "symmetry": "Au", "relative_intensity": 42, "raman_active": false, "kinetic_energy": "O 83%"}, {"frequency_cm-1": 240, "symmetry": "Au", "relative_intensity": 14, "raman_active": false, "kinetic_energy": "Ti 57%, O 23%, Hf 20%"}, {"frequency_cm-1": 245, "symmetry": "Ag", "relative_intensity": null, "raman_active": true, "kinetic_energy": "Ti 74%, O 20%"}, {"frequency_cm-1": 269, "symmetry": "Ag", "relative_intensity": null, "raman_active": true, "kinetic_energy": "O 86%"}, {"frequency_cm-1": 285, "symmetry": "Au", "relative_intensity": 24, "raman_active": false, "kinetic_energy": "O 81%"}, {"frequency_cm-1": 297, "symmetry": "Ag", "relative_intensity": null, "raman_active": true, "kinetic_energy": "O 49%, Ti 43%"}, {"frequency_cm-1": 331, "symmetry": "Au", "relative_intensity": 68, "raman_active": false, "kinetic_energy": "O 78%, Ti 17%"}, {"frequency_cm-1": 334, "symmetry": "Au", "relative_intensity": 50, "raman_active": false, "kinetic_energy": "O 75%, Ti 23%"}, {"frequency_cm-1": 346, "symmetry": "Ag", "relative_intensity": null, "raman_active": true, "kinetic_energy": "O 81%, Ti 17%"}, {"frequency_cm-1": 365, "symmetry": "Ag", "relative_intensity": null, "raman_active": true, "kinetic_energy": "O 68%, Ti 29%"}, {"frequency_cm-1": 366, "symmetry": "Au", "relative_intensity": 38, "raman_active": false, "kinetic_energy": "O 79%"}, {"frequency_cm-1": 376, "symmetry": "Ag", "relative_intensity": null, "raman_active": true, "kinetic_energy": "O 90%"}, {"frequency_cm-1": 419, "symmetry": "Au", "relative_intensity": 89, "raman_active": false, "kinetic_energy": "O 76%, Ti 18%"}, {"frequency_cm-1": 437, "symmetry": "Ag", "relative_intensity": null, "raman_active": true, "kinetic_energy": "O 53%, Ti 38%"}, {"frequency_cm-1": 468, "symmetry": "Ag", "relative_intensity": null, "raman_active": true, "kinetic_energy": "O 88%"}, {"frequency_cm-1": 481, "symmetry": "Au", "relative_intensity": 100, "raman_active": false, "kinetic_energy": "O 66%, Ti 33%", "motion": "stretches Ti–O"}, {"frequency_cm-1": 506, "symmetry": "Au", "relative_intensity": 41, "raman_active": false, "kinetic_energy": "O 93%"}, {"frequency_cm-1": 526, "symmetry": "Ag", "relative_intensity": null, "raman_active": true, "kinetic_energy": "O 97%", "motion": "stretches Ti–O"}, {"frequency_cm-1": 543, "symmetry": "Au", "relative_intensity": 47, "raman_active": false, "kinetic_energy": "O 86%", "motion": "stretches Ti–O"}, {"frequency_cm-1": 556, "symmetry": "Ag", "relative_intensity": null, "raman_active": true, "kinetic_energy": "O 95%"}, {"frequency_cm-1": 588, "symmetry": "Au", "relative_intensity": 53, "raman_active": false, "kinetic_energy": "O 81%, Ti 18%", "motion": "stretches Ti–O"}, {"frequency_cm-1": 617, "symmetry": "Ag", "relative_intensity": null, "raman_active": true, "kinetic_energy": "O 92%", "motion": "stretches Ti–O"}, {"frequency_cm-1": 643, "symmetry": "Ag", "relative_intensity": null, "raman_active": true, "kinetic_energy": "O 91%", "motion": "stretches Ti–O"}, {"frequency_cm-1": 652, "symmetry": "Au", "relative_intensity": 4, "raman_active": false, "kinetic_energy": "O 99%"}, {"frequency_cm-1": 676, "symmetry": "Ag", "relative_intensity": null, "raman_active": true, "kinetic_energy": "O 96%", "motion": "stretches Ti–O"}, {"frequency_cm-1": 733, "symmetry": "Au", "relative_intensity": 8, "raman_active": false, "kinetic_energy": "O 99%", "motion": "stretches Ti–O"}, {"frequency_cm-1": 799, "symmetry": "Ag", "relative_intensity": null, "raman_active": true, "kinetic_energy": "O 97%", "motion": "stretches Ti–O"}]}, "structure": {"cell": {"a": 4.88, "b": 5.021, "c": 5.354, "alpha": 94.65, "beta": 92.22, "gamma": 94.22}, "sites": [["Hf", "2i", 0.0248, 0.2801, 0.2184], ["Ti", "2i", 0.473, 0.2427, 0.6911], ["O", "2i", 0.218, 0.0831, 0.8826], ["O", "2i", 0.2474, 0.5915, 0.0779], ["O", "2i", 0.2557, 0.524, 0.5628], ["O", "2i", 0.291, 0.0434, 0.3849]], "relaxed_in": "r²SCAN", "starting_structure": "an ordered model of a disordered alloy, made by putting other elements into a structure from the Materials Project or the Crystallography Open Database and relaxing it with the learned potential PET-OMat"}, "ground_state": {"method": "r²SCAN", "program": "dft", "energy_above_hull_meV_per_atom": 16, "magnetic_order": "none"}, "notes_on_the_results": {"notes": ["The second strongest line, at 419 cm⁻¹, is 89% as strong as the strongest, so a small error could make them change places.", "The Born charges, as means over directions and each element's atoms, are 5.56 for Hf, 5.23 for Ti and −2.70 for O."]}, "run_times": {"this_property": ["r²SCAN DFPT Γ-point phonons, permittivity and Born charges with their ground state (12 atoms, 80 k-points, 80-point k-mesh for the density and further k-points of its own for the field's response): 1.7 min on 4 vCPUs (Intel Xeon Platinum 8488C)."]}}